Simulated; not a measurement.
{"formula": "Sc2OBr3", "space_group": "C2/m", "property": "band gap", "method": {"name": "HSE06, without phonons or spin–orbit coupling, but for the values that name the coupling", "program": "dft", "known_error": "In our tests on 150 semiconductors to which it gave 1 to 4 eV, HSE06 missed the measured gap by 0.3 eV on average, and was up to about 1 eV too narrow in ionic ones."}, "notes": ["Coordinates of k are in the reciprocal axes of the conventional cell."], "structure": {"cell": {"a": 16.911, "b": 3.655, "c": 9.871, "beta": 110.08}, "sites": [["Sc", "4i", 0.0798, 0, 0.4668], ["Sc", "4i", 0.4212, 0, 0.247], ["O", "4i", 0.0471, 0, 0.649], ["Br", "4i", 0.1418, 0, 0.9657], ["Br", "4i", 0.2992, 0, 0.3686], ["Br", "4i", 0.4178, 0, 0.7452]], "relaxed_in": "r²SCAN+rVV10", "starting_structure": "a calculated one from the Alexandria database"}, "values": {"band_gap_eV": 1.05, "gap_type": "indirect", "valence_top_at": "zone-boundary point k = (0.5, 0.5, 0)", "conduction_bottom_at": "zone-boundary point k = (0, 0, 0.5)", "least_direct_gap_eV": 1.32, "least_direct_gap_at": "zone-boundary point k = (0.5, 0.5, 0)", "band_gap_with_spin_orbit_eV": 1.05}, "ground_state": {"method": "r²SCAN+rVV10", "program": "dft", "energy_above_hull_meV_per_atom": 6, "band_gap_eV": 0.68, "magnetic_order": "none"}, "notes_on_the_results": {"notes": ["Spin–orbit coupling doesn't change the gap in r²SCAN on this structure, and so is taken not to change HSE06's."]}, "run_times": {"this_property": ["HSE06 single point with band energies (12 atoms, 60 k-points, bands at 4 k-points): 37 s on 16 vCPUs (Intel Xeon).", "r²SCAN single point, 2 runs (12 atoms): 9 s (40 k-points) and 21 s (144 k-points) on 4 vCPUs (Intel Xeon).", "r²SCAN single point with band energies, 2 runs (12 atoms, 90 k-points): 16 s (bands at 157 k-points) and 17 s (bands at 55 k-points) on 16 vCPUs (Intel Xeon).", "r²SCAN+SOC single point with band energies (12 atoms, 60 k-points, with a search for the band edges over many further k-points): 13 s on 16 vCPUs (AMD EPYC).", "Together these used 24 vCPU-minutes.", "Of these, the runs added for a study of the band edges with spin–orbit coupling (methods run: r²SCAN, r²SCAN+SOC) used 14 vCPU-minutes.", "A calculation may also rest on runs that weren't added for it."]}}